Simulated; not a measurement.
{"formula": "Sn3P4", "space_group": "C2/m", "property": "optical response and colour of a metal", "method": {"name": "r²SCAN", "program": "dft", "known_error": "In our tests on 21 metals, its reflectance near 633 nm missed the measured one by 4 percentage points in the median, but by 19 to 28 in copper, TiN and AuAl₂, and in an earlier test by 38 in VN."}, "notes": ["The spectrum is that of independent particles, without local fields or spin–orbit coupling. The free electrons' damping isn't calculated, but taken as 0.1 eV. The transitions between bands are smeared by 0.1 eV, and their lifetimes, which would smooth peaks and dips, are left out.", "A reflectance is a flat surface's at normal incidence, and the colour is that of its mirror reflection in daylight. They and ε are means over polarisations. The film is free-standing and has that mean ε, and the sunlight is AM1.5G. The sphere is far smaller than the wavelength, and a value for a range is a mean over photon energy.", "The lowest plasmon is taken as the first energy at which ε₁ rises through zero with an ε₂ under 2, or under 5 if that zero is sharp. The strongest peak of energy loss can lie far higher. Over 8 eV ε₁ often grazes zero, so the plasmon can be many eV wide, and another zero could have counted. Its energy hasn't been tested against measurement."], "values": {"unscreened_plasma_energy_of_free_electrons_eV": 4.77, "least_unscreened_plasma_energy_over_polarisations_eV": 1.99, "polarisation_of_plasmon_and_onset": "in the direction in which the crystal conducts best", "lowest_plasmon_eV": 16.37, "interband_onset_eV": null, "reflectance_percent": {"450 nm": 51, "550 nm": 52, "633 nm": 50, "650 nm": 49}, "permittivity_at_633_nm": {"ε1": 9.5, "ε2": 21}, "interband_ε2": {"0.5 eV": 19, "0.75 eV": 16, "1 eV": 16, "1.25 eV": 13, "1.5 eV": 17, "2 eV": 21, "3 eV": 16, "5 eV": 10}, "colour_CIELAB": {"L*": 77, "a*": -1, "b*": 1, "C*": 1}, "sunlight_absorbed_by_an_opaque_piece_percent": 47, "daylight_through_a_10_nm_film_percent": 23, "width_of_hyperbolic_range_eV": 0.47, "absorption_of_a_small_sphere_in_water_um2_per_um3": {"400 to 700 nm": 11, "700 to 1350 nm": 5.3}, "mean_interband_ε2_from_800_to_2500_nm": 16}, "structure": {"cell": {"a": 14.151, "b": 3.876, "c": 6.568, "beta": 116.66}, "sites": [["Sn", "2a", 0, 0, 0], ["Sn", "4i", 0.311, 0, 0.2712], ["P", "4i", 0.0676, 0, 0.4689], ["P", "4i", 0.3528, 0, 0.9272]], "relaxed_in": "r²SCAN", "starting_structure": "a calculated one from the Open Quantum Materials Database"}, "ground_state": {"method": "r²SCAN", "program": "dft", "energy_above_hull_meV_per_atom": 88, "magnetic_order": "none"}, "notes_on_the_results": {"notes": ["The free electrons' plasma energy is 4.77 eV (6.2 along b, 5.1 perpendicular to the bc plane and 2.0 along c). The plasmon is given for light polarised in the direction in which the crystal conducts best. That polarisation's ε₁ first rises through zero at 1.30 eV, but with an ε₂ of 13 that is too damped to count as a plasmon. The lowest zero that is sharp, or has little loss, is the plasmon at 16.37 eV.", "Up to 8 eV, the mean ε₂ of the transitions between bands has a local peak of 22 at 2.1 eV. For light polarised in the direction in which the crystal conducts best, the ε₂ of the transitions between bands is already over 1 at 0.3 eV, the lowest energy that is looked at, so no onset is given. A clear window, in which it stays under 1 just above the plasmon, is looked for only where the plasmon lies under 5 eV.", "At 633 nm, by axis, ε is 4.8 + 21i along b, 4.9 + 27i at 10° from a and 19 + 14i at 16° from c. Depending on the polarisation, the reflectance runs from 42 to 57%, a contrast of 15 points.", "Between 0.5 and 5 eV, a small sphere of it in water absorbs with its most prominent peak at 1.26 eV, where its cross-section for each volume is 6.3 μm² per μm³ and ε is −2.3 + 13i for the polarisation that absorbs most. By 5 eV that cross-section has risen further, to 52. The sphere's plasmon needs ε₁ near −3.5 and a small ε₂.", "From 0.61 eV to 1.08 eV the crystal is hyperbolic: ε₁ is negative for one polarisation and positive for another, and in both larger in size than ε₂. The loss matters least at 0.92 eV, where ε is −26 + 14i along b and 13 + 7.1i at 6° from c. Its lower end is set by the positive ε₁, and just beyond it ε is 6.5 + 6.7i along c. Its upper end is set by the negative ε₁, and just beyond it ε is −12 + 13i along b.", "The remaining notes are on the crystal's structure and ground state.", "Another structure of this formula, one built by analogy with a form of Sn₃As₄, in space group P-43m, lies 7 meV per atom below the crystal."]}, "run_times": {"this_property": ["r²SCAN single point with independent-particle optics (7 atoms, 384 k-points, 78 bands, k·p interpolation between the k-points): 1.7 min on 4 vCPUs (Intel Xeon)."]}}